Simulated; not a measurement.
{"formula": "Ra2LuPoO6", "space_group": "Fm-3m", "property": "relaxed structure and formation energy", "method": {"name": "r²SCAN", "program": "our DFT code", "known_error": "On oxides and halides in our tests, it missed measured formation enthalpies by 0.07 eV per atom and volumes by 1% on average."}, "notes": ["A learned potential took the relaxation's first steps, and DFT finished it. No distortion of lower symmetry was looked for, except any that an order of spins or orbitals brings, so the crystal may be unstable against one.", "The values with spin–orbit coupling rest on a further run, with no atom moved. All the others leave it out. In our tests on six compounds, our DFT code and VASP differed by 0.01 eV per atom on average in the coupling's effect on the formation energy.", "The hull is built from a list of measured and predicted phases of these elements, in the same method. Most of those were relaxed by a learned potential and then loosely by DFT, which in a few left the potential's cell as it was.", "Without spin–orbit coupling, which lowers free atoms of Tl, Pb, Bi and Po, the cohesive energy is too high.", "The density takes Po's mass number as 209.", "The states at the Fermi level are averaged over about 0.1 eV.", "Nearly all the compounds of Po and Ra from which the hull is built are copies of like elements' compounds, so a missing competing phase is likelier than usual.", "Polonium and radium have no stable isotopes, so this crystal is radioactive."], "structure": {"cell": {"a": 8.694}, "sites": [["Ra", "8c", 0.25, 0.25, 0.25], ["Lu", "4a", 0, 0, 0], ["Po", "4b", 0.5, 0.5, 0.5], ["O", "24e", 0.2518, 0, 0]], "relaxed_in": "r²SCAN", "before_relaxation": {"source": "a guess, made by putting other elements into another crystal's structure, with its cell estimated from like compounds, by learned potentials and a fit to DFT's volumes", "space_group": "R-3", "cell": {"a": 6.185, "c": 15.009}, "sites": [["Ra", "6c", 0, 0, 0.25], ["Lu", "3a", 0, 0, 0], ["Po", "3b", 0, 0, 0.5], ["O", "18f", 0.0009, 0.4465, 0.7496]]}}, "values": {"formation_energy_eV_per_atom": -2.55, "energy_above_hull_meV_per_atom": 0, "cohesive_energy_eV_per_atom": 5.2, "band_gap_eV": 0.0, "states_at_fermi_level_per_eV_per_atom": 0.28, "unenhanced_sommerfeld_coefficient_mJ_per_K2_per_mol_of_atoms": 0.67, "density_g_per_cm3": 9.42, "volume_Å3_per_atom": 16.43, "magnetic_order": "none", "formation_energy_with_spin_orbit_eV_per_atom": -2.475, "band_gap_with_spin_orbit_eV": 0.0, "states_at_fermi_level_with_spin_orbit_per_eV_per_atom": 0.28, "dimensions_of_bonding": 3, "is_polar": false, "nearest_neighbours_Å": {"Po–O": 2.16, "Lu–O": 2.19, "Ra–O": 3.07}, "neighbours": {"Ra": "12 O at 3.07 Å [RaO₁₂ cuboctahedron]", "Lu": "6 O at 2.19 Å [LuO₆ octahedron]", "Po": "6 O at 2.16 Å [PoO₆ octahedron]", "O": "1 Po at 2.16 Å, 1 Lu at 2.19 Å and 4 Ra at 3.07 Å"}, "shortest_distances_of_other_pairs_Å": {"Ra–Lu": 3.76, "Ra–Po": 3.76}, "lowest_mixture_of_other_formulas": [{"formula": "Ra3PoO6", "space_group": "P2_1/c", "share_of_atoms": 0.5, "formation_energy_eV_per_atom": -2.156, "structure_is_by_analogy": true}, {"formula": "Lu2O3", "space_group": "Ia-3", "share_of_atoms": 0.25, "formation_energy_eV_per_atom": -3.86, "structure_is_from": "the Materials Project"}, {"formula": "RaPoO3", "space_group": "I4/mcm", "share_of_atoms": 0.25, "formation_energy_eV_per_atom": -1.906, "structure_is_by_analogy": true}], "energy_above_that_mixture_meV_per_atom": -31}, "notes_on_the_results": {"notes": ["The crystal's relaxation began in space group R-3 with 10 atoms in the primitive cell, and ended within 0.03 Å of the higher symmetry of space group Fm-3m.", "Through its 12 O, Ra shares faces with 6 Ra, 4 Lu and 4 Po, and corners with 12 Ra. Through its 6 O, Lu shares faces with 8 Ra, and corners with 6 Po. Through its 6 O, Po shares faces with 8 Ra, and corners with 6 Lu.", "The formation energy is relative to bcc Ra, hcp Lu (ferromagnetic in r²SCAN, unlike the real metal; the moments lower that metal by about 25 meV per Lu atom), simple cubic Po and O₂ molecules.", "No other structure of this formula was found to lie lower.", "The relaxed crystal is itself among the listed phases, one built by analogy with a form of Ba₂LuUO₆.", "Weak moments appear on a coarse mesh of k-points, but not on the finest."]}, "run_times": {"relaxation_and_ground_state": ["The learned potential PET-MAD, first guess at the structure, which DFT may not use (10 atoms): 8 s on 4 vCPUs (Intel Xeon).", "Our DFT code, r²SCAN single point, 4 runs (10 atoms): from 13 s (5×5×5 k-mesh, light settings) to 36 s (4×4×4 k-mesh, spin-polarised) on 4 vCPUs (Intel Xeon), summing to 96 s.", "Our DFT code, r²SCAN relaxation, 7 runs (10 atoms): from 45 s (8×8×8 k-mesh, 4 steps) to 4.5 min (8×8×8 k-mesh, spin-polarised, 2 steps) on 16 vCPUs (Intel Xeon), summing to 15 min.", "Our DFT code, r²SCAN single point with band energies (10 atoms, 7×7×7 k-mesh, bands at 246 k-points): 20 s on 16 vCPUs (Intel Xeon).", "Our DFT code, r²SCAN single point with density of states (10 atoms, 5×5×5 k-mesh, 10×10×10 k-mesh for the density of states): 9 s on 16 vCPUs (Intel Xeon).", "Our DFT code, r²SCAN+SOC single point with density of states (10 atoms, 5×5×5 k-mesh, 10×10×10 k-mesh for the density of states): 2.9 min on 16 vCPUs (Intel Xeon).", "Together these used 5.1 vCPU-hours."]}}